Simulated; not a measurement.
{"formula": "Rb2CdPu3O12", "space_group": "P1", "property": "refractive index and optical absorption", "method": {"name": "r²SCAN by independent particles, moved to HSE06's gap, without excitons, local fields, phonons or spin–orbit coupling", "program": "dft", "known_error": "We have no test on magnets, and in our tests on 54 other crystals with direct gaps over 1.2 eV, it missed the refractive index measured below the gap by 3% on average."}, "notes": ["Spin–orbit coupling, which is left out, splits a partly filled f shell, and may change the gap and this spectrum markedly.", "The onsets share the error of HSE06's gap. We have no test on such magnets, and in our tests on four magnetic dioxides of actinides HSE06 missed the measured gap by 0.3 eV on average.", "Coordinates of k are in the reciprocal axes of the conventional cell.", "The remaining notes are on the crystal's structure and ground state.", "A partly filled 5f shell has several states in r²SCAN, and a calculation can end in one that is up to 0.1 eV per atom above the lowest, with another gap and another ranking of the magnetic orders. An order of the 5f electrons can distort a crystal far more here than it really does: in our tests it strained a cubic one by 3.5%.", "r²SCAN puts the filled 5f levels of plutonium too high and the empty ones too low, so the real gap may be much wider than r²SCAN's, as it was by 1.5 to 2 eV in our tests of three dioxides.", "With spin–orbit coupling a gap in r²SCAN is usually too narrow, so it needn't be nearer the real one than the gap without.", "r²SCAN can choose the wrong magnetic order, or give one to a crystal that really has none."], "caution": "Some of these results are doubtful; see the notes after them.", "values": {"refractive_index_at_long_wavelengths": 2.08, "electronic_permittivity": 4.34, "refractive_index_at_589_nm": 2.26, "refractive_index_at_589_nm_by_polarisation": {"at 35° from b": 2.13, "at 53° from c": 2.21, "at 52° from a": 2.42}, "birefringence_at_long_wavelengths": 0.111, "birefringence_at_589_nm": 0.285, "abbe_number": null, "onset_of_direct_absorption_at_1_per_μm_eV": 2.41, "onset_above_band_gap_eV": 0.01, "onset_of_direct_absorption_at_10_per_μm_eV": 2.45, "direct_absorption_at_589_nm_per_μm": 0, "efficiency_of_an_ideal_solar_cell_0.5_μm_thick_by_direct_absorption_percent": 14.1}, "structure": {"cell": {"a": 7.56, "b": 7.582, "c": 7.596, "alpha": 63.69, "beta": 63.37, "gamma": 63.35}, "sites": [["Rb", "1a", 0, 0, 0], ["Rb", "1a", 0.278, 0.2168, 0.2555], ["Cd", "1a", 0.7433, 0.5812, 0.5821], ["Pu", "1a", 0.2483, 0.579, 0.5786], ["Pu", "1a", 0.7492, 0.5773, 0.0791], ["Pu", "1a", 0.7501, 0.079, 0.5772], ["O", "1a", 0.0396, 0.5028, 0.9183], ["O", "1a", 0.0665, 0.887, 0.502], ["O", "1a", 0.0946, 0.5122, 0.4988], ["O", "1a", 0.399, 0.6476, 0.6585], ["O", "1a", 0.4357, 0.2751, 0.6454], ["O", "1a", 0.4613, 0.649, 0.2421], ["O", "1a", 0.6754, 0.9226, 0.5042], ["O", "1a", 0.6865, 0.4938, 0.9231], ["O", "1a", 0.6942, 0.9008, 0.8694], ["O", "1a", 0.8174, 0.6537, 0.2376], ["O", "1a", 0.8216, 0.253, 0.2821], ["O", "1a", 0.8323, 0.2371, 0.6424]], "relaxed_in": "r²SCAN", "starting_structure": "a calculated one from the Alexandria database"}, "ground_state": {"method": "r²SCAN", "program": "dft", "energy_above_hull_meV_per_atom": 46, "magnetic_order": "ferrimagnetic"}, "notes_on_the_results": {"notes": ["Every transition is moved up by 1.47 eV, which makes the least direct gap 2.41 eV, as in HSE06. That is also its band gap, to within 0.02 eV.", "The transition across r²SCAN's least direct gap, at the zone-boundary point k = (0.5, 0.5, 0.5), is forbidden or nearly so: its Kane energy 2|p|²/m is under 0.01 eV. No transition at that point up to 3.0 eV higher has a mean Kane energy of 1 eV. But absorption is strong just above that gap, so the transition across the least direct gap doesn't describe the edge.", "Some polarisation reaches 1 per μm at 2.41 eV, and at 3.48 eV all of them do, a spread of 1.07 eV. The first polarisation lies at 55° from a and the last at 33° from b, 88° apart.", "Up to 9 eV, the mean ε₂, smoothed by 0.1 eV, has peaks of 1.3 at 2.8 eV, 4.0 at 4.2 eV and 3.9 at 7.4 eV.", "The mean index rises by 0.0300 from 656 to 486 nm, for an Abbe number of 41.8, which doesn't count, since the crystal absorbs at or near those wavelengths.", "Sunlight (AM1.5G) offers 7.5 mA/cm² above the band gap of 2.40 eV, of which a film 500 nm thick on a mirror, with no reflection at its front, absorbs 7.3. With only the radiative loss of a perfect absorber with that gap, a film's efficiency would be 14.1%. That is as uncertain as the absorption near the edge.", "The shift exceeds the gap that it corrects, so the strength of the absorption near the edge is uncertain. Where that absorption is strong, the index is uncertain too, even at long wavelengths. In a magnet one shift for all transitions is crude, and those within an ion's own shell, which colour many such crystals, are missing. With Pu, spin–orbit coupling could lower the edge by anything from almost nothing to about 1.2 eV, and no value from this spectrum is corrected for that. If p, d or f levels of Pu form a band edge, spin–orbit coupling mixes them, which can brighten a weak or forbidden transition, though not one that parity forbids, and can shrink the spread between polarisations. r²SCAN misplaces the f levels of Pu, so the transitions from or to them are unreliable.", "The remaining notes are on the crystal's structure and ground state.", "The crystal's relaxation began in space group R-3m with 18 atoms in the primitive cell, and didn't keep that symmetry.", "The ground state's moments on plutonium are the spins alone, without the orbital moments that spin–orbit coupling brings. The real moments on plutonium, and their order, may be quite different, or they may vanish.", "Against the structure on which the magnetic orders were first compared, the lowest one's relaxation strains the crystal by up to 1.6% and shifts atoms by up to 0.76 Å."]}, "run_times": {"this_property": ["HSE06 single point with band energies, 2 runs (18 atoms, 3×3×3 k-mesh, bands at 8 k-points, spin-polarised): 18 to 23 min each on 16 vCPUs (Intel Xeon).", "PBEsol+U single point, 2 runs (18 atoms, 12 k-points, spin-polarised): 58 to 73 s each on 4 vCPUs (Intel Xeon).", "PBEsol+U search for the lowest filling of the orbitals (18 atoms, 12 k-points, spin-polarised, light settings): 2.0 min on 4 vCPUs (Intel Xeon).", "r²SCAN single point with independent-particle optics, 2 runs (18 atoms, 5×5×5 k-mesh, spin-polarised): 4.9 min (1 k-point for the optics, 61 empty bands) and 19 min (102 empty bands, k·p interpolation between the k-points) on 16 vCPUs (Intel Xeon).", "Together these used 18 vCPU-hours."]}}